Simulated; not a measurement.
{"formula": "La2Pt6Ge", "space_group": "C2/m", "property": "electric field gradients and quadrupole couplings", "method": {"name": "r²SCAN", "program": "dft", "known_error": "These runs use's own PAW data, which differ from the ground state's."}, "notes": ["The gradients are for atoms at rest. Vzz is the tensor's principal value of largest size. A coupling is the size of eQVzz/h, for the isotope's tabulated quadrupole moment Q (Stone, IAEA, INDC(NDS)-0833, 2021). A site's number counts its element's sites in the structure's order.", "Spin–orbit coupling is left out, which can move the gradients at and beside Pt. In our tests it moved some heavy elements' by next to nothing, and Bi's in Bi₂Se₃ by over half."], "caution": "Some of these results are doubtful; see the notes after them.", "structure": {"cell": {"a": 9.861, "b": 5.704, "c": 6.31, "beta": 103.96}, "sites": [["La", "4i", 0.3603, 0, 0.156], ["Pt", "4i", 0.1192, 0, 0.6922], ["Pt", "8j", 0.138, 0.2542, 0.313], ["Ge", "2a", 0, 0, 0]], "relaxed_in": "r²SCAN", "starting_structure": "a calculated one from the Alexandria database"}, "values": {"sites": {"La": {"Vzz_1e21_V_per_m2": 2.13, "asymmetry": 0.62, "isotope": "139La", "quadrupole_coupling_size_MHz": 10.6, "highest_NQR_line_MHz": 2.18}, "Pt1": {"Vzz_1e21_V_per_m2": 18.8, "asymmetry": 0.62, "Vzz_axis": "along b"}, "Pt2": {"Vzz_1e21_V_per_m2": 23.0, "asymmetry": 0.79, "Vzz_axis": "at 72° to its shortest bond (to Ge)"}, "Ge": {"Vzz_1e21_V_per_m2": -6.56, "asymmetry": 0.15, "isotope": "73Ge", "quadrupole_coupling_size_MHz": 31.1, "highest_NQR_line_MHz": 5.17}}}, "ground_state": {"method": "r²SCAN", "program": "dft", "energy_above_hull_meV_per_atom": 33, "magnetic_order": "none"}, "notes_on_the_results": {"notes": ["By Löwdin's projections in the DFT code, Pt1's d orbitals hold 9.00 electrons, and dxy + dx²−y² − (dxz + dyz)/2 − dz² is −0.06, with z along the axis of Vzz; Pt2's d orbitals hold 9.01 electrons, and dxy + dx²−y² − (dxz + dyz)/2 − dz² is −0.07, with z along the axis of Vzz. These counts move charge from anions to cations, so they compare only between sites with like neighbours, and to about 0.03 electron. A positive imbalance makes Vzz more positive, but uneven p orbitals, which aren't counted, often outweigh it.", "The gradient at Pt1 and Pt2 is what is left of large parts that cancel.", "At La and Ge, a coarser mesh of k-points may change the gradient by up to a quarter, or by 0.04 × 10²¹ V/m² where it is small.", "We haven't compared a gradient at Pt1 and Pt2 with measurement, so the known error doesn't cover it."]}, "run_times": {"this_property": ["r²SCAN single point with electric field gradients (9 atoms, 2,475 k-points): 2.1 min on 16 vCPUs (Intel Xeon).", "r²SCAN single point with electric field gradients on a coarser k-mesh as a check (9 atoms, 1,089 k-points): 2.5 min on 4 vCPUs (Intel Xeon).", "r²SCAN single point (9 atoms, 540 k-points): 20 s on 16 vCPUs (AMD EPYC).", "Together these used 49 vCPU-minutes."]}}